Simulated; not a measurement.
{"formula": "YCrSbO6", "space_group": "P-31c", "property": "electric field gradients and quadrupole couplings", "method": {"name": "r²SCAN+U (U = 1 eV on Cr)", "program": "dft", "known_error": "In our tests on 74 crystals, none a known magnet or with a U, 83 quadrupole couplings lay typically 10% from the measured ones, but small ones can be far off, and in four salts with nearly degenerate d orbitals Fe's Mössbauer splittings were mostly 1.6 to 3 times too large."}, "notes": ["The gradients are for atoms at rest. Vzz is the tensor's principal value of largest size. A coupling is the size of eQVzz/h, for the isotope's tabulated quadrupole moment Q (Stone, IAEA, INDC(NDS)-0833, 2021).", "Spin–orbit coupling is left out, which can move the gradients at and beside Sb. In our tests it moved some heavy elements' by next to nothing, and Bi's in Bi₂Se₃ by over half.", "The gradients are those of the magnetic state, whose order, uneven filling of the orbitals or slight distortion can give a site a gradient or an asymmetry that the structure's symmetry forbids. Where it makes a site's atoms differ, the largest is given. An NQR line leaves out the hyperfine field of that order, which would split it.", "The remaining notes are on the crystal's structure and ground state.", "r²SCAN+U can choose the wrong magnetic order, or give one to a crystal that really has none."], "caution": "Some of these results are doubtful; see the notes after them.", "values": {"sites": {"Y": {"Vzz_1e21_V_per_m2": -3.77, "asymmetry": 0.0}, "Cr": {"Vzz_1e21_V_per_m2": 10.3, "asymmetry": 0.0, "isotope": "53Cr", "quadrupole_coupling_size_MHz": 37.4, "highest_NQR_line_MHz": 18.7}, "Sb": {"Vzz_1e21_V_per_m2": 4.34, "asymmetry": 0.0, "Vzz_axis": "along c", "isotope": "121Sb", "quadrupole_coupling_size_MHz": 57.0, "highest_NQR_line_MHz": 17.1}, "O": {"Vzz_1e21_V_per_m2": -6.32, "asymmetry": 0.93, "isotope": "17O", "quadrupole_coupling_size_MHz": 3.91, "highest_NQR_line_MHz": 1.05}}}, "structure": {"cell": {"a": 5.112, "c": 9.709}, "sites": [["Y", "2b", 0, 0, 0], ["Cr", "2c", "1/3", "2/3", 0.25], ["Sb", "2d", "2/3", "1/3", 0.25], ["O", "12i", 0.0093, 0.3649, 0.1408]], "relaxed_in": "r²SCAN+U (U = 1 eV on Cr)", "starting_structure": "a calculated one from the Alexandria database"}, "ground_state": {"method": "r²SCAN+U", "program": "dft", "energy_above_hull_meV_per_atom": 51, "magnetic_order": "ferromagnetic"}, "notes_on_the_results": {"notes": ["By Löwdin's projections, Sb's p orbital along the axis of Vzz holds 0.58 electrons, and the two across it 0.59 each on average. These counts move charge from anions to cations, so they compare only between sites with like neighbours, and to about 0.03 electron. In our tests an imbalance of under 0.2 electron followed the gradient poorly.", "Where the asymmetry is near 1, Vzz's sign and axis say little.", "The remaining notes are on the crystal's structure and ground state.", "The electrons with a U may settle in several states, and this is the lowest that a search found in this cell.", "In our tests on oxides of tetravalent or pentavalent Cr, so narrow a gap in r²SCAN with a U was typically a quarter of HSE06's. So it may be several times too narrow, though the only one that we could set against measurement was too wide."]}, "run_times": {"this_property": ["r²SCAN+U single point with electric field gradients (18 atoms, 256 k-points, spin-polarised): 16 s on 16 vCPUs (AMD EPYC).", "r²SCAN+U single point (18 atoms, 256 k-points, spin-polarised): 17 s on 16 vCPUs (AMD EPYC).", "Together these used 8.8 vCPU-minutes."]}}